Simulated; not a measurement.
{"formula": "NbCrCo", "space_group": "Imma", "property": "Bader charges", "method": {"name": "r²SCAN, with Bader's analysis of the density", "program": "our DFT code", "known_error": "In our tests on over 100 crystals, our DFT code's and VASP's mean charges of an element differed by 0.01 e in the median, and by about 0.3 e at most, in perchlorates, where our DFT code's match a calculation with all the electrons."}, "notes": ["A Bader charge is not an oxidation state: in a salt it's usually smaller, and in an alloy it also counts how the atoms share the space.", "Our own script averages the atoms' charges, and gives any maximum of the density on a bond between two like atoms of a non-metal or metalloid to those atoms.", "Electrons between the atoms, as in an electride, count as an atom's unless the density has a maximum there.", "The remaining notes are on the crystal's structure and ground state.", "r²SCAN puts the magnetic metals Cr, Fe and Co too low in energy beside many of their compounds, so one that has been made can seem unstable, most of all where that element is among its competing phases.", "r²SCAN can give a metal moments that are too large, or that the real one lacks, and can choose the wrong order."], "caution": "The crystal's structure or ground state is in some doubt; see the notes after the results.", "structure": {"cell": {"a": 4.684, "b": 4.977, "c": 6.899}, "sites": [["Nb", "4e", 0, 0.25, 0.6212], ["Cr", "4c", 0.25, 0.25, 0.25], ["Co", "4a", 0, 0, 0]], "relaxed_in": "r²SCAN", "starting_structure": "a calculated one from the Alexandria database"}, "values": {"mean_charges_e": {"Nb": 0.85, "Cr": 0.01, "Co": -0.85}, "mean_basin_volumes_Å3": {"Nb": 14.6, "Cr": 12.0, "Co": 13.6}}, "ground_state": {"method": "r²SCAN", "program": "our DFT code", "energy_above_hull_meV_per_atom": 120, "magnetic_order": "antiferromagnetic"}, "notes_on_the_results": {"notes": ["The remaining notes are on the crystal's structure and ground state.", "In its magnetic order, a distortion strains the crystal by up to 0.3%, which is averaged out in the structure that is given."]}, "run_times": {"this_property": ["Our DFT code, r²SCAN single point with Bader charges (6 atoms, 1,100 k-points, spin-polarised): 1.8 min on 16 vCPUs (AMD EPYC)."]}}